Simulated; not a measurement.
{"formula": "ZnO", "space_group": "P6_3mc", "property": "a dopant's or impurity's charge states, levels and formation energy", "of": {"defect": "interstitial Cr"}, "series": ["Guests between the atoms in ZnO (P6_3mc)", "Cr between the atoms in different crystals"], "results": {"r²SCAN": {"method": {"name": "r²SCAN supercell at one k-point, searched from several starting structures in PBEsol, corrected for its size, and set against HSE06's band edges, with the energies of the states that are stable or nearly so from a larger supercell of 140 atoms", "program": "VASP 6.6.1 for the supercells and the alignment of the band edges, and our DFT code for the host's permittivities, gap in HSE06 and competing phases, with our own scripts for the search, the relaxations and the size correction", "known_error": "As it's run here, against 10 measured levels of interstitials (all in Si or Ge), this method was 0.08 eV off on average, or 7% of the gap (18% at worst), where guessing mid-gap is 27% off. Any that it didn't find in the gap (2) count as at its edge. That passed our mark. The tests of the method as it's run here weren't blind: the calculation, and our rules for which values count, were refined after results on those cases had been seen, though nothing was fitted to them. Formation energies were checked only for 8 interstitial 3d metals in Si, and were 0.43 eV (16%) from measured ones on average, and mostly too low.", "formation_energies": "They are VASP's, all lowered by 0.23 eV, which is our DFT code's difference from it on single points at a charge of +3, each with its own elements. That is because VASP's PAW files here are lighter."}, "values": {"host_band_gap_in_HSE06_eV": 2.54, "further_charges_may_be_stable": true, "transition_levels": [{"charges": "+3/+2", "above_valence_band_eV": null, "below_conduction_band_eV": null}], "formation_energy_with_fermi_level_at_valence_band_top_eV": {"+3": -2.51, "+2": null}, "formation_energy_with_fermi_level_in_mid_gap_eV": 1.31, "growth_for_these_energies": {"favours_the_defect": "most", "chemical_potentials_from_elements_at_0_K_eV": {"Cr": -1.46}, "in_equilibrium_with": ["elemental Zn", "solid ZnCr₂O₄ from the Materials Project"]}, "unpaired_electrons": {"+3": 3}}, "bader_charges": {"method": "Bader's partition of r²SCAN's density in our DFT code, on VASP's structures and spins, in units of e. They are usually much smaller than formal charges.", "by_the_cell's_charge": {"+3": {"guest": 1.75, "nearest_neighbours": [{"element": "O", "count": 6, "mean_charge": -1.27, "in_the_perfect_crystal": -1.29}]}}}, "second_code": {"method": "Our DFT code repeated the stable states in r²SCAN as single points on VASP's structures and spins, with its own PAW files and its own energies of the elements. It then searched each for a lower electronic state, with the spin free and the atoms held. The structures, the band edges, any change in a larger supercell and any hydrogen-like estimate are taken from the first calculation, so those aren't checked.", "formation_energy_from_the_elements_in_mid_gap": {"dft_eV": -0.15}, "search_by_charge": {"+3": "It found no state more than 0.05 eV lower."}}}, "HSE06": {"method": {"name": "HSE06 supercell at one k-point, with the atoms relaxed from where r²SCAN left them after a search in PBEsol, and corrected for its size, with r²SCAN's changes of energy in a larger supercell of 140 atoms", "program": "Our DFT code, after the semilocal runs in VASP 6.6.1, with our own scripts for the search, the relaxations and the size correction", "known_error": "As it's run here, against 9 measured levels of interstitials (all in Si or Ge), this method was 0.13 eV off on average, or 12% of the gap (28% at worst), where guessing mid-gap is 26% off. Any that it didn't find in the gap (2) count as at its edge. That missed our pass mark, since it lacked over a fifth of the levels. It gave no value for 1 more. The tests of the method as it's run here weren't blind: the calculation, and our rules for which values count, were refined after results on those cases had been seen, though nothing was fitted to them."}, "values": {"host_band_gap_eV": 2.54, "stable_charges": null, "transition_levels": [{"charges": "+3/+2", "above_valence_band_eV": null, "below_conduction_band_eV": null}, {"charges": "+2/+1", "above_valence_band_eV": null, "below_conduction_band_eV": null}, {"charges": "+1/0", "above_valence_band_eV": null, "below_conduction_band_eV": null}]}}, "DD-RSH-CAM": {"method": {"name": "DD-RSH-CAM supercell at one k-point, with the atoms relaxed from where r²SCAN left them after a search in PBEsol, and corrected for its size, with r²SCAN's changes of energy in a larger supercell of 140 atoms", "program": "Our DFT code, after the semilocal runs in VASP 6.6.1, with our own scripts for the search, the relaxations and the size correction", "known_error": "As it's run here, against 9 measured levels of interstitials (all in Si or Ge), this method was 0.23 eV off on average, or 20% of the gap (54% at worst), and mostly too high, where guessing mid-gap is 26% off. Any that it didn't find in the gap (2) count as at its edge. That missed our pass mark, since it lacked over a fifth of the levels. It gave no value for 1 more. The tests of the method as it's run here weren't blind: the calculation, and our rules for which values count, were refined after results on those cases had been seen, though nothing was fitted to them."}, "values": {"host_band_gap_eV": 3.94, "stable_charges": null, "transition_levels": [{"charges": "+4/+3", "above_valence_band_eV": null, "below_conduction_band_eV": null}, {"charges": "+3/+2", "above_valence_band_eV": null, "below_conduction_band_eV": null}, {"charges": "+2/+1", "above_valence_band_eV": null, "below_conduction_band_eV": null}, {"charges": "+1/0", "above_valence_band_eV": null, "below_conduction_band_eV": null}]}}}, "formation_energy_from_the_elements_in_mid_gap": {"about": "The guest comes from its element at 0 K, and any atom that it replaces returns to its own, so no compound limits their chemical potentials. The Fermi level is in the middle of HSE06's gap, and each method has its own lowest charge there. The elements have r²SCAN's structures and magnetic orders in each method, but for weak moments and moves worth under 0.05 eV, and any change that r²SCAN found in a larger supercell is added in each. Unless it's noted otherwise, the r²SCAN and rev-vdW-DF2 values are VASP's, shifted by our DFT code's difference from it on single points in r²SCAN. The HSE06 value comes from the same code and supercells as its levels, with no dispersion forces. The rev-vdW-DF2 value comes from single points in VASP on r²SCAN's structures and spins, at each charge within 0.5 eV of the lowest in r²SCAN. HSE06's and rev-vdW-DF2's formation energies haven't been checked against measurements. The shift of VASP's values is 0.23 eV downwards.", "r²SCAN": {"program": "VASP, shifted towards our DFT code", "charge": 3, "energy_eV": -0.15}, "HSE06": {"no_value": "It isn't settled in this method."}, "rev-vdW-DF2": {"program": "VASP, shifted towards our DFT code", "charge": 3, "energy_eV": 0.52}, "agreement": {"on_the_sign": "they disagree", "spread_eV": 0.67, "spread_as_percent_of_the_mean_size": 200}}, "explaining_quantities": {"about": "These are for the first supercell, and the charges that came out stable, except those whose energy is only an estimate. Each functional relaxes from the last one's structure, and stops once it's predicted to gain under 8 meV more (16 in r²SCAN, after its first step), so distances may be a few hundredths of an Å off its own minimum, or still the last one's. One k-point can split bonds that should be equal, by as much as 6% for a soft centre in a narrow gap, and so a splitting of that size doesn't show a real distortion. A guest's move off its site may be false too. Orbitals are Kohn–Sham ones at the supercell's one k-point, which misses the band edges, and count from that functional's own valence-band top with no correction for the cell's charge, so they aren't transition levels. The nearest atoms needn't all be bonded.", "host_band_edges_on_r²SCAN's_structure_with_the_mean_potentials_aligned": {"r²SCAN": {"valence_band_top_eV": 0.0, "conduction_band_bottom_eV": 1.23}, "HSE06": {"valence_band_top_eV": -0.91, "conduction_band_bottom_eV": 1.63}}, "host_static_permittivity_in_r²SCAN_principal_values": [8.8, 8.8, 9.7], "r²SCAN": {"moments_and_shares": "within VASP's atomic spheres", "by_charge": {"+3": {"nearest_atoms_Å": {"O": [1.92, 2.02, 2.02, 2.08, 2.1, 2.31]}, "largest_move_of_a_host_atom_Å": 0.86, "the_cell's_moment_μB": 3, "moment_on_the_guest_μB": 2.6, "highest_filled_orbital": {"eV": -0.2, "percent_on_the_guest": 5}, "lowest_empty_orbital": {"eV": 1.9, "percent_on_the_guest": 4}}}}, "HSE06": {"moments_and_shares": "Hirshfeld's and Voronoi's, in our DFT code", "by_charge": {"+3": {"is_settled": false, "nearest_atoms_Å": {"O": [1.91, 2.01, 2.01, 2.08, 2.09, 2.29]}, "largest_move_of_a_host_atom_Å": 0.88, "the_cell's_moment_μB": 3, "moment_on_the_guest_μB": 2.72, "highest_filled_orbital": {"eV": -0.24, "percent_on_the_guest": 1}, "lowest_empty_orbital": {"eV": 3.18, "percent_on_the_guest": 2}}}}, "DD-RSH-CAM": {"moments_and_shares": "Hirshfeld's and Voronoi's, in our DFT code", "by_charge": {"+3": {"is_settled": false, "nearest_atoms_Å": {"O": [1.91, 2.0, 2.0, 2.07, 2.07, 2.28]}, "largest_move_of_a_host_atom_Å": 0.9, "the_cell's_moment_μB": 3, "moment_on_the_guest_μB": 2.77, "highest_filled_orbital": {"eV": -0.27, "percent_on_the_guest": 0}, "lowest_empty_orbital": {"eV": 4.58, "percent_on_the_guest": 1}}}}}, "structure": {"host": {"relaxed_in": "r²SCAN", "relaxed_by": "our DFT code", "cell": {"a": 3.235, "c": 5.212}, "sites": [["Zn", "2b", "1/3", "2/3", 0], ["O", "2b", "1/3", "2/3", 0.3796]], "starting_structure": "a measured one from the Crystallography Open Database"}, "defect_in_r²SCAN": {"supercell_vectors_Å": [[9.706, 0.0, 0.0], [4.853, 8.406, 0.0], [0.0, 0.0, 10.423]], "the_16_nearest_atoms_from_the_guest_by_charge_Å": {"+3": [["O", 1.34, -0.76, 1.14], ["O", -1.56, -0.79, 1.0], ["O", -0.09, 1.75, 1.01], ["O", -0.15, -1.62, -1.31], ["O", 1.34, 0.94, -1.31], ["O", -1.63, 0.94, -1.35], ["Zn", -0.18, 2.26, -1.0], ["Zn", -2.06, -0.96, -1.03], ["Zn", 1.67, -0.96, -1.69], ["Zn", -0.12, -1.92, 1.97], ["Zn", 1.61, 1.07, 1.97], ["Zn", -1.84, 1.06, 1.85], ["Zn", -0.13, -3.64, -0.83], ["Zn", 3.1, 1.95, -0.82], ["O", -0.13, -3.65, 1.13], ["O", 3.11, 1.95, 1.14]]}}}, "notes": {"on all the methods": ["Charges from +5 to +2 were calculated, in a supercell of 72 atoms whose images lie 9.7 Å apart. There, at one mean-value k-point, away from Γ, VASP relaxed 60 defect structures with PBEsol, and then, with r²SCAN, the best at each charge that the defect held. A relaxation stops, often at its first step in the second functional, once it is predicted to gain under 4 meV more in the first or 8 meV in the second (16 after its first step), and that gain is counted. One that runs out of steps may have up to 50 meV left. The size correction (after Kumagai and Oba) uses a static permittivity of 8.8 to 9.7 by axis. Of the structures in PBEsol, 24 began from random places, at charges of +4 and +3, and one of these came to no usable end. Where PBEsol left other forms near the best there, the lowest few were relaxed in r²SCAN too. Last, three in PBEsol began from the best structure of a nearby charge. That stage, with its finds carried to nearby charges, lowered the first supercell's own state by 0.42 eV at +5 and 0.47 eV at +4.", "Only its likeliest places and some random ones were calculated, so a lower one may have been missed.", "A guest that takes a host atom's site, and leaves that atom between the others, can count as this defect too, but the search often misses such forms. The values aren't compared with those of the two as separate defects, which may cost less.", "Only the nearest neighbours are listed, so longer bonds may be left out.", "Every value leaves out spin–orbit coupling, which in r²SCAN narrows the host's gap by 0.02 eV (2%).", "The host was relaxed with its symmetry kept. On a coarser k-mesh that both codes took, VASP's gap with the supercell's PAW files differs from our DFT code's in HSE06 by −0.058 eV (−2.3%), and in DD-RSH-CAM by −0.083 eV (−2.1%). The conduction-band bottom is set by our DFT code's gap, so depths below it from VASP's cells would change by as much against VASP's own.", "DD-RSH-CAM's share of exact exchange comes from the electronic permittivity in r²SCAN, and wasn't made self-consistent. Fitted to the screening in the random-phase approximation on r²SCAN's bands, its inverse range is 1.40 Å⁻¹.", "The search can still miss a lower structure. In 91 settled defects of a random sample, twelve further random starting structures at each charge that they held lowered the least energy at some Fermi level by over 0.1 eV in 11, in r²SCAN's first supercell. The median of those falls was 0.4 eV (17% of the gap), and the largest 1.9 eV. Counting unstable charges too, 27 of 424 states fell by over 0.1 eV. This record's values include no such further random structures.", "At a charge of +5 and +4, the stage with random starts replaced the search's earlier state, for a gain of under 0.5 eV. That earlier state didn't go on to any larger supercell or hybrid, where it could be the lower. ", "To scale any error here, 0.1 eV is 3.9% of this crystal's gap in HSE06. The tests and other runs of ours that the methods' notes cite mostly used earlier builds of the programs."], "on r²SCAN": ["Aligned by the mean electrostatic potential, HSE06's valence-band top lies 0.92 eV below r²SCAN's, and its conduction-band bottom 0.40 eV above r²SCAN's, whose gap is 1.23 eV with the supercell's settings. Unless it is said below, a deep level stays put while those edges move, so its depth changes by that edge's shift.", "With r²SCAN, VASP also relaxed the states that are stable or nearly so in a larger supercell, of 140 atoms whose images lie 12.4 Å apart, and corrected them likewise. That changed their energies by −0.17 eV at +4 and −0.25 eV at +3. The results include those changes, while the structures are the first cell's. Any other charge takes the change of the nearest one that was repeated. Counting from the valence-band top, the first cell alone gave (+4/+3) at 0.06 eV; (+3/+2) not settled; (+2/+1) not settled; (+1/0) not settled. A still larger cell might move the formation energy by up to as much again, either way.", "The level (+3/+2) isn't given: a further electron may well be held like the one before it, but this method can't show how deeply. It isn't known whether the defect can turn negative.", "At a charge of +3, with three unpaired electrons and 95% of the atoms' spin on one Cr, it has 6 O at 1.92 to 2.31 Å, and one Zn atom has moved 0.9 Å away from it.", "From its element at 0 K, whatever else that would form, it costs 1.46 eV less.", "At a charge of +4 and +2 at least one starting structure didn't settle, or moved atoms too far out for this cell, and is left out. Where Cr has a partly filled d or f shell, its levels are less sure, since r²SCAN misplaces such a shell. At a charge of +4 the search's last stage found a form 0.5 eV lower in PBEsol. It isn't counted, since it moved atoms too far out for this cell, may have distorted the crystal as a whole, or didn't settle in r²SCAN, so such a state isn't ruled out, and the energy and levels at that charge may be off by as much.", "At a charge of +4 a lower form was found that couldn't be counted, and it may be stable. Whether a charge more negative than +2 is stable isn't known, since that turns on an energy that this method can't give.", "These numbers aren't settled, and are only for information. A bound isn't a run's energy, but that of the next charge with a weakly bound carrier added.", "O₂ is taken as no richer than at 1000 K and 1 bar, and all else is at 0 K. With the Fermi level less than 0.84 eV above the valence-band top its energy is below zero, so it would form until it had pushed the Fermi level back.", "The size correction reaches 2.6 eV in the first supercell, so the energy at a charge of +3 is less sure. HSE06 often makes so wide a gap too narrow, by a few tenths of an eV or, in the widest, by over 2 eV, so levels may lie further from one edge or both than is given, and one just inside the true gap may be missed. The edges' error also passes into the formation energies of charged states, and of those with a shallow or localised carrier.", "The search was cut short on the side of more positive charges, so one that isn't counted may be stable near the valence band.", "The chemical potentials rest on energies at 0 K in r²SCAN, by our DFT code, of the elements, the host and any competing phases, each relaxed within its symmetry and searched for lower magnetic states in small cells. Those phases were picked from lists of known and predicted crystals by earlier calculations and learned potentials' estimates, so one may have been missed. Unmeasured cells that seem to be only the host with a little of the guest weren't counted."], "on HSE06": ["Our DFT code then relaxed the perfect cell and four of the defect's structures in HSE06, on the same lattice. The perfect cell's atoms moved by up to 0.01 Å, which gained 0.00 eV, and the defect's structures were given the same moves beforehand. The valence-band top and the gap of 2.54 eV are HSE06's by our DFT code for the crystal's own cell, whose atoms were relaxed likewise, but on a k-mesh and with its symmetry kept. That hardly changed the gap.", "This hybrid lacks a form that a semilocal search found. At a charge of +4 a lower form was found that couldn't be counted, so its energy and levels aren't settled.", "At each structure's end our DFT code searched for a lower electronic state, with the net spin free. The atoms were held in that search, so it can miss a state that is lower only once they have moved. For the states that count it found none more than 0.03 eV lower.", "With r²SCAN, VASP also relaxed the states that are stable or nearly so in a larger supercell, of 140 atoms whose images lie 12.4 Å apart, and corrected them likewise. That changed their energies by −0.17 eV at +4 and −0.25 eV at +3. HSE06 wasn't run in that cell, and its energies at those charges are given the same changes. Any other charge takes the change of the nearest one that was repeated.", "As the Fermi level rises through the gap, the defect's charge seems to go from +3 to +2, then +1, then 0. (+3/+2) isn't settled: at a charge of +2, a further electron may well be held like the one before it, but this method can't show by how much. (+2/+1) isn't settled: at a charge of +2, a further electron may well be held like the one before it, but this method can't show by how much. (+1/0) isn't settled: at a charge of +1, a further electron may well be held like the one before it, but this method can't show by how much. It isn't known whether the defect can turn negative.", "Counting from the valence-band top, the study from r²SCAN's energies, in the same gap, has (+3/+2) not settled; (+2/+1) not settled; (+1/0) not settled. Not all of that study's levels are settled.", "At a charge of +3, with three unpaired electrons and 90% of the atoms' spin on one Cr, it has 6 O at 1.91 to 2.29 Å, and one Zn atom has moved 0.9 Å away from it.", "In HSE06 some of the charge is in a band at a charge of +2, so that state is left out.", "The defect's own relaxation in HSE06 gained 0.13 eV at +5, 0.03 eV at +4 and 0.03 eV at +3.", "At a charge of +4 and +2 at least one starting structure didn't settle, or moved atoms too far out for this cell, and is left out. Where Cr has a partly filled d or f shell, its levels are less sure, since its starting structures and spins come from semilocal functionals, and a hybrid too can misplace such a shell. At a charge of +4 the search's last stage found a form 0.5 eV lower in PBEsol. It isn't counted, since it moved atoms too far out for this cell, may have distorted the crystal as a whole, or didn't settle in r²SCAN, so such a state isn't ruled out, and the energy and levels at that charge may be off by as much.", "These further numbers aren't settled. A state at a charge of +2 isn't counted, since some of the charge is in a band. If it is counted, then by HSE06's own states, at +5, +4, +3 and +2, (+3/+2) lies 0.23 eV below the conduction-band bottom. The energy of so spread an electron depends on the cell. At its one k-point, the perfect crystal's lowest empty level lies 0.87 eV above the conduction-band bottom, and the electron gains up to 0.15 eV by exchange with itself.", "HSE06 often makes so wide a gap too narrow, by a few tenths of an eV or, in the widest, by over 2 eV, so levels may lie further from one edge or both than is given, and one just inside the true gap may be missed."], "on DD-RSH-CAM": ["Our DFT code then relaxed the perfect cell and four of the defect's structures in DD-RSH-CAM, on the same lattice. The perfect cell's atoms moved by up to 0.01 Å, which gained 0.01 eV, and the defect's structures were given the same moves beforehand. The valence-band top and the gap of 3.94 eV are DD-RSH-CAM's by our DFT code for the crystal's own cell, whose atoms were relaxed likewise, but on a k-mesh and with its symmetry kept. That hardly changed the gap. DD-RSH-CAM's share of exact exchange falls from 100% at short range to 23% at long range, which is the inverse of the crystal's electronic permittivity, and is half way between at 0.3 Å.", "This hybrid lacks a form that a semilocal search found. At a charge of +4 a lower form was found that couldn't be counted, so its energy and levels aren't settled.", "At each structure's end our DFT code searched for a lower electronic state, with the net spin free. The atoms were held in that search, so it can miss a state that is lower only once they have moved. For the states that count it found none more than 0.03 eV lower.", "With r²SCAN, VASP also relaxed the states that are stable or nearly so in a larger supercell, of 140 atoms whose images lie 12.4 Å apart, and corrected them likewise. That changed their energies by −0.17 eV at +4 and −0.25 eV at +3. DD-RSH-CAM wasn't run in that cell, and its energies at those charges are given the same changes. Any other charge takes the change of the nearest one that was repeated.", "As the Fermi level rises through the gap, the defect's charge seems to go from +4 to +3, then +2, then +1, then 0. (+4/+3) isn't settled, and came out 0.22 eV above the valence-band top and 3.72 eV below the conduction-band bottom. (+3/+2) isn't settled: at a charge of +2, a further electron may well be held like the one before it, but this method can't show by how much. (+2/+1) isn't settled: at a charge of +2, a further electron may well be held like the one before it, but this method can't show by how much. (+1/0) isn't settled: at a charge of +1, a further electron may well be held like the one before it, but this method can't show by how much. It isn't known whether the defect can turn negative.", "Counting from the valence-band top, the study from r²SCAN's energies, in HSE06's gap of 2.5 eV, has (+3/+2) not settled; (+2/+1) not settled; (+1/0) not settled. Not all of that study's levels are settled.", "At a charge of +3, with three unpaired electrons and 92% of the atoms' spin on one Cr, it has 6 O at 1.91 to 2.28 Å, and one Zn atom has moved 0.9 Å away from it.", "In DD-RSH-CAM some of the charge is in a band at a charge of +2, so that state is left out.", "The defect's own relaxation in DD-RSH-CAM gained 0.32 eV at +5, 0.11 eV at +4 and 0.08 eV at +3.", "The following capture's numbers are only for information, and aren't settled, since its level isn't. At a charge of +4 the defect can capture an electron from the conduction-band bottom, which frees 3.72 eV. The atoms then rearrange, by 21.6 amu^½ Å in mass-weighted distance, and give 2.05 eV to phonons, so the emission peaks at 1.66 eV. Of that relaxation, 0.06 eV is the correction for the cell's size, mostly for the ions' polarisation beyond it. The motion and its forces are only those within the cell. An atom moves by 1.5 Å or more, even to the nearest copy of the final structure. Any error in DD-RSH-CAM's gap passes into these energies. So this capture's relaxation probably includes a step from one well to another, which one pair of parabolas doesn't describe, and no phonon energy, Huang–Rhys factor, barrier or width is given.", "At a charge of +4 and +2 at least one starting structure didn't settle, or moved atoms too far out for this cell, and is left out. Where Cr has a partly filled d or f shell, its levels are less sure, since its starting structures and spins come from semilocal functionals, and a hybrid too can misplace such a shell. At a charge of +4 the search's last stage found a form 0.5 eV lower in PBEsol. It isn't counted, since it moved atoms too far out for this cell, may have distorted the crystal as a whole, or didn't settle in r²SCAN, so such a state isn't ruled out, and the energy and levels at that charge may be off by as much. That near the valence-band top, and at so high a charge, (+4/+3) may not lie in the gap at all, given the error of the correction for the cell's size. The search stops at a charge of +5, though the defect may have more electrons to lose. So a level may be missing where the Fermi level is low. Runs beyond it were made, but some didn't settle or moved atoms too far out for this cell.", "These further numbers aren't settled. A state at a charge of +2 isn't counted, since some of the charge is in a band. If it is counted, then by DD-RSH-CAM's own states, at +5, +4, +3 and +2, (+3/+2) lies 0.50 eV below the conduction-band bottom. The energy of so spread an electron depends on the cell. At its one k-point, the perfect crystal's lowest empty level lies 0.88 eV above the conduction-band bottom, and the electron gains up to 0.43 eV by exchange with itself.", "In our tests on oxides of Zn, Cd or main-group metals, DD-RSH-CAM's gap was usually wider than the measured one, in nine of them by 0.7 eV on average. So this gap may be too wide, and levels may lie nearer one edge or both than is given."]}, "run_times": ["HSE06 single point, with a search for lower states, in our DFT code (72 atoms): 217 s on 8 vCPUs (AMD EPYC).", "HSE06 relaxation, with a search for lower states, in our DFT code, 5 runs (72 to 73 atoms): 137 to 1,741 s each on 8 vCPUs (AMD EPYC, Intel Xeon).", "HSE06 band edges of the host in our DFT code (4 atoms): 7 s on 16 vCPUs (AMD EPYC).", "HSE06 relaxation of the host's own cell in our DFT code (4 atoms): 24 s on 8 vCPUs (Intel Xeon).", "HSE06 band edges of the host in our DFT code (4 atoms): 31 s on 8 vCPUs (Intel Xeon).", "DD-RSH-CAM single point, with a search for lower states, in our DFT code, 2 runs (72 to 73 atoms): 311 to 3,752 s each on 8 vCPUs (AMD EPYC, Intel Xeon).", "DD-RSH-CAM relaxation, with a search for lower states, in our DFT code, 6 runs (72 to 73 atoms): 222 to 4,326 s each on 8 vCPUs (AMD EPYC, Intel Xeon).", "DD-RSH-CAM band edges of the host in our DFT code (4 atoms): 9 s on 16 vCPUs (AMD EPYC).", "DD-RSH-CAM relaxation of the host's own cell in our DFT code (4 atoms): 46 s on 8 vCPUs (Intel Xeon).", "DD-RSH-CAM band edges of the host in our DFT code (4 atoms): 44 s on 8 vCPUs (Intel Xeon).", "HSE06 single point of a reference in our DFT code (2 atoms): 29 s on 8 vCPUs (AMD EPYC).", "r²SCAN single point, with a search for lower states, in our DFT code, 2 runs (72 to 73 atoms): 30 to 128 s each on 8 vCPUs (AMD EPYC, Intel Xeon).", "r²SCAN single point of a reference in our DFT code (2 atoms): 8 s on 8 vCPUs (AMD EPYC)."]}